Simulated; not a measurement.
{"formula": "Ti4GeN2S", "space_group": "P-6m2", "property": "relaxed structure and formation energy", "method": {"name": "r²SCAN", "program": "dft", "known_error": "On compounds other than oxides and halides in our tests, it missed measured formation enthalpies by 0.06 eV per atom and volumes by 1.6% on average. Its competing phases and elements may have used one too. Put on one zero, their energies agreed within 0.13 meV per atom in nine of ten, but about one magnetic run in fifty ended in another state."}, "notes": ["A learned potential took the relaxation's first steps, and DFT finished it. No distortion of lower symmetry was looked for, except any that an order of spins or orbitals brings, so the crystal may be unstable against one.", "The hull is built from a list of measured and predicted phases of these elements, in the same method. Most of those were relaxed by a learned potential and then loosely by DFT, which in a few left the potential's cell as it was.", "In our tests the cohesive energies of 22 transition metals missed by 0.4 eV per atom on average, and a compound carries its elements' errors in proportion.", "The states at the Fermi level are averaged over about 0.1 eV.", "A label such as Ti1 counts that element's sites, in the structure's order.", "Our list of phases has no other structure of this formula, so none was compared."], "structure": {"cell": {"a": 3.125, "c": 11.81}, "sites": [["Ti", "2g", 0, 0, 0.3557], ["Ti", "2h", "1/3", "2/3", 0.1715], ["Ge", "1a", 0, 0, 0], ["N", "2i", "2/3", "1/3", 0.2623], ["S", "1d", "1/3", "2/3", 0.5]], "relaxed_in": "r²SCAN", "before_relaxation": {"source": "a calculated one from the Open Quantum Materials Database", "space_group": "P-6m2", "cell": {"a": 3.122, "c": 11.883}, "sites": [["Ti", "2g", 0, 0, 0.3561], ["Ti", "2h", "1/3", "2/3", 0.1716], ["Ge", "1a", 0, 0, 0], ["N", "2i", "2/3", "1/3", 0.2621], ["S", "1d", "1/3", "2/3", 0.5]]}}, "values": {"formation_energy_eV_per_atom": -1.518, "energy_above_hull_meV_per_atom": 41, "cohesive_energy_eV_per_atom": 5.91, "band_gap_eV": 0.0, "states_at_fermi_level_per_eV_per_atom": 0.56, "unenhanced_sommerfeld_coefficient_mJ_per_K2_per_mol_of_atoms": 1.32, "density_g_per_cm3": 5.39, "volume_Å3_per_atom": 12.49, "magnetic_order": "none", "dimensions_of_bonding": 3, "is_polar": false, "nearest_neighbours_Å": {"Ti–N": 2.1, "Ti–S": 2.48, "Ti–Ge": 2.71}, "neighbours": {"Ti1": "3 N at 2.12 Å, 3 S at 2.48 Å and 10 Ti (3 at 2.83, 6 at 3.13 and 1 at 3.41 Å) [TiN₃S₃ octahedron, angles 78 to 95°]", "Ti2": "3 N at 2.10 Å, 3 Ge at 2.71 Å and 9 Ti (3 at 2.83 and 6 at 3.13 Å)", "Ge": "6 Ti at 2.71 Å and 6 Ge at 3.13 Å", "N": "6 Ti (3 at 2.10 and 3 at 2.12 Å)", "S": "6 Ti at 2.48 Å"}, "lowest_mixture_of_other_formulas": [{"formula": "TiN", "space_group": "Fm-3m", "share_of_atoms": 0.438, "formation_energy_eV_per_atom": -1.943, "structure_is_from": "the Materials Project"}, {"formula": "Ti5Ge3N", "space_group": "P6_3/mcm", "share_of_atoms": 0.281, "formation_energy_eV_per_atom": -1.053, "structure_is_by_analogy": true}, {"formula": "TiS", "space_group": "P-6m2", "share_of_atoms": 0.25, "formation_energy_eV_per_atom": -1.651, "structure_is_from": "the Materials Project"}, {"formula": "Ge", "share_of_atoms": 0.031}], "energy_above_that_mixture_meV_per_atom": 41}, "notes_on_the_results": {"notes": ["Through its 3 N and 3 S, Ti1 shares a face with 1 Ti, edges with 9 Ti, and corners with 9 Ti (Ti–N/S–Ti 137 to 179°). Through its 3 N, Ti2 shares edges with 3 Ti, and corners with 9 Ti (Ti–N–Ti 96 to 179°). That count leaves out Ge.", "The formation energy is relative to ω-Ti (lower in r²SCAN than its usual form), diamond Ge, N₂ molecules and orthorhombic S₈.", "No lower state came from starting with parallel or opposed spins."]}, "run_times": {"relaxation_and_ground_state": ["The learned potential PET-MAD, first guess at the structure, which DFT may not use (8 atoms): 9 s on 4 vCPUs (Intel Xeon).", "r²SCAN single point, 12 runs: from 8 s (8 atoms, 363 k-points, light settings) to 25 s (16 atoms, 242 k-points, spin-polarised, light settings) on 4 vCPUs (AMD EPYC), summing to 2.8 min.", "r²SCAN single point (16 atoms, 288 k-points, spin-polarised, light settings): 16 s on 16 vCPUs (AMD EPYC).", "r²SCAN relaxation (8 atoms, 576 k-points, 6 steps): 23 s on 4 vCPUs (AMD EPYC).", "r²SCAN relaxation (8 atoms, 1,280 k-points, 5 steps): 11 s on 16 vCPUs (AMD EPYC).", "r²SCAN single point with band energies (8 atoms, 676 k-points, bands at 204 k-points): 27 s on 4 vCPUs (AMD EPYC).", "Together these used 22 vCPU-minutes."]}}